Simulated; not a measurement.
{"formula": "NpSeBr", "space_group": "Pmmn", "property": "relaxed structure and formation energy", "method": {"name": "r²SCAN+rVV10", "program": "dft", "known_error": "On compounds of Pa to Cm in our tests, with or without rVV10, it missed over 50 measured formation enthalpies by 0.07 to 0.08 eV per atom and 147 volumes by 2.2% on average."}, "notes": ["A learned potential took the relaxation's first steps, and DFT finished it. No distortion of lower symmetry was looked for, except any that an order of spins or orbitals brings, so the crystal may be unstable against one.", "The values with spin–orbit coupling rest on a further run, with no atom moved and the spins started along c. All the others leave it out. With Pa to Cm we haven't tested the coupling's effect on the formation energy against measurement, and it can differ much between functionals and between programs.", "The hull is built from a list of measured and predicted phases of these elements, in the same method. Most of those were relaxed by a learned potential and then loosely by DFT, which in a few left the potential's cell as it was.", "In our tests the cohesive energies of Th to Cm missed by up to 1 eV per atom.", "The formation energy is relative to α-Np, trigonal Se and solid Br₂.", "Our list of phases has no other structure of this formula, so none was compared.", "A partly filled 5f shell has several states in r²SCAN, and a calculation can end in one that is up to 0.1 eV per atom above the lowest, with another gap and another ranking of the magnetic orders.", "The moments on neptunium are the spins alone, without the orbital moment, which opposes the spin and is usually as large or larger. The real moments on neptunium, and their order, may be quite different, or they may vanish.", "Neptunium has no stable isotope, so this crystal is radioactive.", "With spin–orbit coupling a gap in r²SCAN+rVV10 is usually too narrow, so it needn't be nearer the real one than the gap without.", "r²SCAN+rVV10 can choose the wrong magnetic order, or give one to a crystal that really has none."], "caution": "Some of these results are doubtful; see the notes after them.", "structure": {"origin_choice": 2, "cell": {"a": 4.361, "b": 5.731, "c": 7.815}, "sites": [["Np", "2a", 0.25, 0.25, 0.1619], ["Se", "2b", 0.25, 0.75, 0.0928], ["Br", "2b", 0.25, 0.75, 0.5912]], "relaxed_in": "r²SCAN+rVV10", "before_relaxation": {"source": "a calculated one from the Alexandria database", "space_group": "Pmmn", "origin_choice": 2, "cell": {"a": 4.199, "b": 5.666, "c": 8.767}, "sites": [["Np", "2a", 0.25, 0.25, 0.1349], ["Se", "2b", 0.25, 0.75, 0.092], ["Br", "2b", 0.25, 0.75, 0.6394]]}}, "values": {"formation_energy_eV_per_atom": -1.851, "energy_above_hull_meV_per_atom": 63, "cohesive_energy_eV_per_atom": 4.88, "band_gap_eV": 1.23, "gap_is_direct": true, "least_direct_gap_eV": 1.23, "density_g_per_cm3": 6.73, "volume_Å3_per_atom": 32.56, "magnetic_order": "antiferromagnetic", "kind_of_order_is_decided_in_this_method": false, "net_moment_μB_per_formula_unit": 0.0, "formation_energy_with_spin_orbit_eV_per_atom": -1.775, "band_gap_with_spin_orbit_eV": 1.08, "dimensions_of_bonding": 2, "is_polar": false, "nearest_neighbours_Å": {"Np–Br": 2.91, "Np–Se": 2.92}, "neighbours": {"Np": "2 Br at 2.91 Å and 4 Se (2 at 2.92 and 2 at 2.95 Å) [NpBr₂Se₄ octahedron, angles 83 to 97°]", "Se": "4 Np (2 at 2.92 and 2 at 2.95 Å)", "Br": "2 Np at 2.91 Å (97° apart)"}, "lowest_mixture_of_other_formulas": [{"formula": "Np2Se3", "space_group": "I-42d", "share_of_atoms": 0.556, "formation_energy_eV_per_atom": -1.882, "structure_is_from": "the Materials Project"}, {"formula": "NpBr3", "space_group": "P6_3/m", "share_of_atoms": 0.444, "formation_energy_eV_per_atom": -1.952, "structure_is_from": "the Materials Project"}], "energy_above_that_mixture_meV_per_atom": 63}, "notes_on_the_results": {"notes": ["Through its 4 Se and 2 Br, Np shares edges with 6 Np, and corners with 2 Np (Np–Se–Np 159°).", "The strongest bonds, judged by their lengths, form layers, and the shortest contact between those is Br–Br at 3.87 Å.", "Its gap is called direct or indirect in the zone of the magnetic cell, which is twice as large as the crystal's primitive cell and folds its bands. r²SCAN puts the filled 5f levels of neptunium too high and the empty ones too low, so the real gap may be much wider than r²SCAN's.", "Its orders lie further apart than couplings of spins could put them, mostly by their fillings of the 5f orbitals, so the order is in doubt."]}, "run_times": {"relaxation_and_ground_state": ["The learned potential PET-OMat, first guess at the structure, which DFT may not use (6 atoms): 8 s on 4 vCPUs (Intel Xeon).", "r²SCAN+rVV10 single point, 16 runs (spin-polarised): from 22 s (6 atoms, 72 k-points, light settings) to 1.8 min (6 atoms, 256 k-points) on 4 vCPUs (Intel Xeon), summing to 14 min.", "r²SCAN+rVV10 single point, 3 runs (12 atoms, spin-polarised, light settings): from 28 s (96 k-points) to 48 s (84 k-points) on 16 vCPUs, summing to 1.7 min.", "r²SCAN+rVV10 relaxation, 5 runs (spin-polarised): from 34 s (6 atoms, 96 k-points, 3 steps) to 2.6 min (6 atoms, 180 k-points, 12 steps) on 16 vCPUs (Intel Xeon), summing to 6.7 min.", "r²SCAN+rVV10 single point with band energies, 3 runs (12 atoms, spin-polarised): from 20 s (18 k-points, bands at 12 k-points) to 57 s (120 k-points, bands at 68 k-points) on 16 vCPUs, summing to 2.2 min.", "r²SCAN+rVV10+SOC single point with band energies, 2 runs (12 atoms, 18 k-points): 5.5 min (bands at 12 k-points) and 27 min (with a search for the band edges over many further k-points) on 16 vCPUs (Intel Xeon).", "Together these used 13 vCPU-hours."]}}